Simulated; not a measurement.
{"formula": "GaN", "space_group": "P6_3mc", "property": "point defect", "of": {"defect": "Mn on Ga's site"}, "method": {"name": "r²SCAN supercell at one k-point, searched from several starting structures in PBEsol, relaxed in VASP, given its energies by single points in our DFT code, corrected for its size, and set against HSE06's band edges, with VASP's changes of energy in a larger supercell of 140 atoms", "program": "VASP 6.6.1 for the supercells' structures, with our DFT code for their energies, our DFT code for the band edges and the permittivity, and pydefect 0.10.1 for the correction", "known_error": "Twenty-nine levels of Ti to Cu, nearly all in tetrahedral semiconductors, were 0.2 eV from measured ones on average, but both in gaps of over 3.5 eV were 0.8 too high; formation energies were 0.5 eV off for Schottky and Frenkel pairs, nearly all in halides, and a like calculation of neutral oxygen vacancies was 0.8 eV off; those tests had no larger supercell. This method failed a later check on 3d metals on a host atom's site, though it would have passed without the cases in Ge. It missed 8 of 35 measured levels, and we allowed at most a fifth. With each missed one put at a band edge, it was off by 19% of the gap on average, and a guess of mid-gap by 23%. That leaves out 10 more, which it hadn't been run for. Of the 19 in hosts other than Ge it missed 1, and was off by 10%, against that guess's 24%. All those tests but the oxygen vacancies' had VASP's energies for the supercells, and not our DFT code's. The cells weren't relaxed again in our DFT code, which would usually change the energies only slightly. A capture's relaxation and emission peak are more sensitive to that."}, "notes": ["Charges from +4 to −2 were calculated, in a supercell of 72 atoms whose images lie 9.5 Å apart. There, at one mean-value k-point, away from Γ, VASP relaxed 36 defect structures with PBEsol, and then, with r²SCAN, the best at each charge that the defect held. A relaxation stops, often at its first step in the second functional, once it is predicted to gain under 4 meV more in the first or 8 meV in the second, and that gain is counted. One that runs out of steps may have up to 50 meV left. The size correction (after Kumagai and Oba) uses a static permittivity of 9.6 to 10.6 by axis.", "Where Mn has a partly filled d or f shell, its levels are less sure, since r²SCAN misplaces such a shell.", "The remaining notes are on the crystal's structure and ground state.", "The gap in r²SCAN is typically 20 to 30% too narrow, by our tests."], "caution": "Some of these results are doubtful; see the notes after them.", "structure": {"cell": {"a": 3.183, "c": 5.183}, "sites": [["Ga", "2b", "1/3", "2/3", 0], ["N", "2b", "1/3", "2/3", 0.3768]], "relaxed_in": "r²SCAN", "starting_structure": "a calculated one from the Materials Project"}, "values": {"host_band_gap_eV": 3.2, "stable_charges": [2, 1, 0, -1], "transition_levels": [{"charges": "+2/+1", "above_valence_band_eV": 0.95, "below_conduction_band_eV": 2.25}, {"charges": "+1/0", "above_valence_band_eV": 1.37, "below_conduction_band_eV": 1.83}, {"charges": "0/-1", "above_valence_band_eV": 1.96, "below_conduction_band_eV": 1.23}], "formation_energy_with_fermi_level_at_valence_band_top_eV": {"+2": -0.83, "+1": 0.12, "0": 1.49, "-1": 3.45}, "formation_energy_with_fermi_level_in_mid_gap_eV": 1.49, "growth_for_these_energies": {"favours_the_defect": "most", "chemical_potentials_from_elements_at_0_K_eV": {"Mn": -0.29, "Ga": -0.28}, "in_equilibrium_with": ["N₂ gas at 1000 K and 1 bar", "solid Mn₃N₂ from the Materials Project"]}, "unpaired_electrons": {"+2": 2, "+1": 3, "0": 4, "-1": 5}, "capture_of_a_carrier": {"charge_before": 1, "captures": "electron", "zero_phonon_line_eV": 1.83, "relaxation_energy_eV": 0.65, "mean_phonon_energy_meV": 77, "huang_rhys_factor": null, "classical_barrier_to_nonradiative_capture_eV": null, "emission_peak_if_radiative_eV": 1.18, "emission_width_at_300_K_eV": 0.55}}, "measured": ["Measured on GaN (P63mc): defect level above the valence band 1.8 eV (for Mn, acceptor ionization energy).", "Measured on GaN (P63mc): defect level below the conduction band 1.9 eV (film, for Mn, acceptor, optical threshold, approximate, optical absorption).", "Measured on GaN (P63mc): defect level below the conduction band 1.9 eV (film, for Mn, acceptor, optical absorption threshold)."], "ground_state": {"method": "r²SCAN", "program": "our DFT code", "energy_above_hull_meV_per_atom": 0, "magnetic_order": "none"}, "notes_on_the_results": {"notes": ["Aligned by the mean electrostatic potential, HSE06's valence-band top lies 0.56 eV below r²SCAN's, and its conduction-band bottom 0.30 eV above r²SCAN's, whose gap is 2.34 eV with the supercell's settings. Unless it is said below, a deep level stays put while those edges move, so its depth changes by that edge's shift.", "The formation energies and levels are from single points in our DFT code with r²SCAN, at the same k-point, on the structures that VASP relaxed: the perfect cell's and the defect's at charges of +4, +2, +1, 0, −1 and −2. The elements' energies are our DFT code's too, as the chemical potentials are. The structures, the spins, the orbitals that decide which states count, the changes in the larger supercell and the relaxation that follows a capture are VASP's. So are r²SCAN's own gap and band edges above. Any other structure's energy is VASP's, plus the two codes' difference at the nearest of those charges.", "With r²SCAN, VASP also relaxed the states that are stable or nearly so in a larger supercell, of 140 atoms whose images lie 12.2 Å apart, and corrected them likewise. That changed their energies by +0.01 eV at +2, +0.12 eV at +1, +0.11 eV at 0 and −0.03 eV at −1. The results include those changes, while the structures, the relaxation that follows a capture and any other state's energy are the first cell's. Counting from the valence-band top, the first cell alone gave (+2/+1) at 0.84 eV; (+1/0) at 1.38 eV; (0/−1) at 2.11 eV. A still larger cell might move (+2/+1), (0/−1) and the formation energy by up to as much again, either way.", "At a charge of +2, with two unpaired electrons and 87% of the atoms' spin on one Mn, it has 4 N at 1.82 Å, where Ga had 4 N at 1.95 Å. At a charge of +1, with three unpaired electrons and 90% of the atoms' spin on one Mn, it has 4 N at 1.88 to 1.91 Å, where Ga had 4 N at 1.95 Å. At a charge of 0, with four unpaired electrons and 93% of the atoms' spin on one Mn, it has 4 N at 1.95 to 1.99 Å, where Ga had 4 N at 1.95 Å. At a charge of −1, with five unpaired electrons and 94% of the atoms' spin on one Mn, it has 4 N at 2.05 Å, where Ga had 4 N at 1.95 Å.", "At a charge of +1 the defect can capture an electron from the conduction-band bottom, which frees 1.83 eV. The atoms then move, by 1.2 amu^½ Å in mass-weighted distance, and give 0.65 eV to phonons, so the emission peaks at 1.18 eV. Of that relaxation, 0.16 eV is the correction for the cell's size, mostly for the ions' polarisation beyond it. The motion and its forces are only those within the cell. By the forces that set off that motion, the phonons' mean energy is 77 meV. That makes the band 0.53 eV wide at half its height in the cold, and 0.55 eV at 300 K. The classical barrier to capture and the Huang–Rhys factor are too sensitive to the small forces that were left on the initial structure to be given. Any error in HSE06's gap passes into these energies. Stiff modes rule the phonons' mean energy, so a Huang–Rhys factor made from it would be a lower bound. This isn't the light of a transition within Mn's own d or f shells, which wasn't calculated. In our tests in GaN, this method's emission peaks were 0.15 to 0.9 eV too low.", "With the Fermi level at the valence-band top, the formation energy is 0.95 eV at a charge of +4 and 11.44 eV at −2. By these runs those charges are never stable, and in a larger cell the defect may not keep them.", "N₂ is taken as no richer than at 1000 K and 1 bar, and all else is at 0 K. With the Fermi level less than 0.41 eV above the valence-band top its energy is below zero, so it would form until it had pushed the Fermi level back.", "Only the nearest neighbours are listed, so longer bonds may be left out. HSE06 often makes so wide a gap too narrow, by a few tenths of an eV or, in the widest, by over 2 eV, so levels may lie further from one edge or both than is given, and one just inside the true gap may be missed. The edges' error also passes into the formation energies of charged states, and of those with a shallow or localised carrier."]}, "run_times": {"this_property": ["Our DFT code, r²SCAN single point, 8 runs: from 5 s (4 atoms, 245 k-points) to 49 s (72 atoms, 1 k-point, spin-polarised) on 4 vCPUs, summing to 3.9 min.", "Our DFT code, HSE06 single point (4 atoms, 245 k-points): 9 s on 16 vCPUs (AMD EPYC).", "Our DFT code, r²SCAN single point with band energies (4 atoms, 486 k-points, bands at 4 k-points): 3 s on 4 vCPUs (AMD EPYC).", "Our DFT code, r²SCAN DFPT Γ-point phonons, permittivity and Born charges with their ground state (4 atoms, 486 k-points, 486-point k-mesh for the density and further k-points of its own for the field's response): 17 s on 4 vCPUs (AMD EPYC).", "pydefect, finite-size charge corrections, 39 runs: 2 s each on 4 vCPUs, summing to 78 s.", "Its runs, timed or not, include those on the perfect crystal, and any on an element, but not those behind its hull of competing phases."]}}